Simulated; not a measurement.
{"formula": "SrBiCuSe3", "space_group": "P2_1/m", "property": "electric field gradients and quadrupole couplings", "method": {"name": "r²SCAN+rVV10", "program": "dft", "known_error": "In our tests on 74 crystals, 83 quadrupole couplings of various elements lay typically 10% from the measured ones, and within 25% four times in five, though small ones can be far off."}, "notes": ["The gradients are for atoms at rest. Vzz is the tensor's principal value of largest size. A coupling is the size of eQVzz/h, for the isotope's tabulated quadrupole moment Q (Stone, IAEA, INDC(NDS)-0833, 2021, and for Bi arXiv:2503.19488). A site's number counts its element's sites in the structure's order. The gradients are calculated with harder PAW data than usual, which can change the gradients at elements other than Bi by about a tenth.", "Spin–orbit coupling is left out, which can move the gradients at and beside Bi. In our tests it moved some heavy elements' by next to nothing, and Bi's in Bi₂Se₃ by over half.", "The remaining notes are on the crystal's structure and ground state.", "The ground state's two gaps alone don't show whether spin–orbit coupling has inverted the bands.", "r²SCAN+rVV10 puts Cu's and Ag's filled d levels too high, so such a compound's gap is typically 0.6 to 1.1 eV too narrow, and can close.", "With spin–orbit coupling a gap in r²SCAN+rVV10 is usually too narrow, unless the bands are inverted, so it needn't be nearer the real one than the gap without."], "caution": "Some of these results are doubtful; see the notes after them.", "values": {"sites": {"Sr": {"Vzz_1e21_V_per_m2": 1.55, "asymmetry": 0.29, "isotope": "87Sr", "quadrupole_coupling_size_MHz": 11.4, "highest_NQR_line_MHz": 1.89}, "Bi": {"Vzz_1e21_V_per_m2": -12.4, "asymmetry": 0.24, "Vzz_axis": "towards a neighbouring Se", "isotope": "209Bi", "quadrupole_coupling_size_MHz": 127, "highest_NQR_line_MHz": 21.0}, "Cu": {"Vzz_1e21_V_per_m2": 2.07, "asymmetry": 0.17, "isotope": "63Cu", "quadrupole_coupling_size_MHz": 11.0, "highest_NQR_line_MHz": 5.53}, "Se1": {"Vzz_1e21_V_per_m2": -7.62, "asymmetry": 0.4}, "Se2": {"Vzz_1e21_V_per_m2": -2.5, "asymmetry": 0.92}, "Se3": {"Vzz_1e21_V_per_m2": 3.84, "asymmetry": 0.47}}}, "structure": {"cell": {"a": 8.704, "b": 4.108, "c": 8.971, "beta": 102.7}, "sites": [["Sr", "2e", 0.1774, 0.25, 0.2408], ["Bi", "2e", 0.6671, 0.25, 0.1624], ["Cu", "2e", 0.0724, 0.25, 0.5751], ["Se", "2e", 0.1025, 0.25, 0.8668], ["Se", "2e", 0.5707, 0.25, 0.8261], ["Se", "2e", 0.7842, 0.25, 0.4894]], "relaxed_in": "r²SCAN+rVV10", "starting_structure": "a calculated one from the Alexandria database"}, "ground_state": {"method": "r²SCAN+rVV10", "program": "dft", "energy_above_hull_meV_per_atom": 25, "magnetic_order": "none"}, "notes_on_the_results": {"notes": ["By Löwdin's projections, Bi's p orbital along the axis of Vzz holds 0.77 electrons, and the two across it 0.73 each on average. These counts move charge from anions to cations, so they compare only between sites with like neighbours, and to about 0.03 electron. In our tests an imbalance of under 0.2 electron followed the gradient poorly.", "Where the asymmetry is near 1, Vzz's sign and axis say little."]}, "run_times": {"this_property": ["r²SCAN+rVV10 single point with electric field gradients (12 atoms, 140 k-points, 800 eV cutoff): 31 s on 16 vCPUs (AMD EPYC).", "r²SCAN+rVV10 single point (12 atoms, 140 k-points): 20 s on 16 vCPUs (AMD EPYC).", "Together these used 14 vCPU-minutes."]}}